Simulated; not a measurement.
{"formula": "BaYCuSe3", "space_group": "Cmcm", "property": "point defect", "of": {"defect": "La on Ba's site"}, "method": {"name": "HSE06 supercell at one k-point, with the atoms held where r²SCAN+rVV10 left them after a search in PBEsol, and corrected for its size", "program": "VASP 6.6.1, with our DFT code for the band gap and the permittivities, and pydefect 0.10.1 for the correction"}, "notes": ["Charges from +1 to −1 were calculated, in a supercell of 60 atoms whose images lie 10.6 Å apart. There, at one mean-value k-point, away from Γ, VASP relaxed ten defect structures with PBEsol, and then, with r²SCAN+rVV10, the best at each charge that the defect held. A relaxation stops, often at its first step in the second functional, once it is predicted to gain under 4 meV more in the first or 8 meV in the second, and that gain is counted. One that runs out of steps may have up to 50 meV left. The size correction (after Kumagai and Oba) uses a static permittivity of 12.4 to 15.9 by axis.", "Only the nearest neighbours are listed, so longer bonds may be left out.", "A shallow level's depth isn't the hybrid's own, since the model takes its mass and permittivity from the study in r²SCAN.", "The remaining notes are on the crystal's structure and ground state.", "r²SCAN+rVV10 puts Cu's and Ag's filled d levels too high, so such a compound's gap is typically 0.6 to 1.1 eV too narrow, and can close."], "caution": "Some of these results are doubtful; see the notes after them.", "structure": {"cell": {"a": 4.148, "b": 13.908, "c": 10.591}, "sites": [["Ba", "4c", 0, 0.2538, 0.25], ["Y", "4a", 0, 0, 0], ["Cu", "4c", 0, 0.533, 0.25], ["Se", "4c", 0, 0.9321, 0.25], ["Se", "8f", 0, 0.3648, 0.5616]], "relaxed_in": "r²SCAN+rVV10", "starting_structure": "a calculated one from the Materials Project"}, "values": {"host_band_gap_eV": 1.78, "stable_charges": [1, 0], "further_charges_may_be_stable": true, "transition_levels": [{"charges": "+1/0", "above_valence_band_eV": 1.74, "below_conduction_band_eV": 0.04, "kind": "shallow donor"}]}, "ground_state": {"method": "r²SCAN+rVV10", "program": "our DFT code", "energy_above_hull_meV_per_atom": 0, "magnetic_order": "none"}, "notes_on_the_results": {"notes": ["VASP then ran HSE06 on two of the defect's structures and on the perfect cell, with the atoms held. Those are the states that were stable in r²SCAN or might become so, with any other spin that lay lowest in PBEsol but that neither of the two could hold, and the hybrid hasn't tested any other charge. The valence-band top is the perfect cell's highest level, moved by r²SCAN's step from its k-point to the true top, and the gap of 1.8 eV is HSE06's by our DFT code.", "As the Fermi level rises through the gap, the defect's charge goes from +1 to 0. (+1/0) is shallow: no deeper state of its electron was found, and a hydrogen-like model with a calculated band mass of 0.57 free-electron masses binds it by roughly 0.038 eV. No negative state was found to be stable in the gap.", "Counting from the valence-band top, the study from r²SCAN+rVV10's energies, in the same gap, has (+1/0) shallow, about 0.038 eV from the conduction-band bottom by a hydrogen-like model.", "At a charge of +1, it has 8 Se at 3.14 to 3.64 Å and 3 Cu at 3.59 to 3.89 Å, where Ba had 8 Se at 3.23 to 3.64 Å and 3 Cu at 3.71 to 3.88 Å.", "Where La has a partly filled d or f shell, its levels are less sure, since its structures and spins come from semilocal functionals, and a hybrid too can misplace such a shell. At a charge of −1 the extra electrons spread widely from each of the search's usual starting structures that settled in PBEsol, whose conduction band lies too low. So four distorted starting structures were relaxed again at a k-point where that band lies 0.48 eV higher. None gave a settled structure with those electrons localised in the gap. A DX centre isn't ruled out."], "on_the_method": {"known_error": "Twenty donors' levels were 0.13 eV from measured ones on average, but the eight deeper than 0.1 eV were 0.3 off and the worst 1.2."}}, "run_times": {"this_property": ["Our DFT code, r²SCAN single point, 2 runs (12 atoms): 16 s (144 k-points) and 19 s (48 k-points) on 4 vCPUs (AMD EPYC).", "Our DFT code, r²SCAN single point with band energies, 2 runs (12 atoms, 48 k-points): 17 s (bands at 8 k-points) and 29 s (bands at 52 k-points) on 4 vCPUs (AMD EPYC).", "Our DFT code, HSE06 single point with band energies (12 atoms, 81 k-points, bands at 2 k-points): 4.0 min on 16 vCPUs (AMD EPYC).", "Our DFT code, r²SCAN single point with band energies (12 atoms, 96 k-points, bands at 4 k-points): 18 s on 4 vCPUs (AMD EPYC).", "Our DFT code, r²SCAN DFPT Γ-point phonons, permittivity and Born charges with their ground state (12 atoms, 96 k-points, further k-points of its own for the field's response): 79 s on 16 vCPUs (AMD EPYC).", "pydefect, finite-size charge corrections, 10 runs: 3 s each on 4 vCPUs (AMD EPYC), summing to 30 s.", "Its runs, timed or not, include those on the perfect crystal, and the semilocal search for the defect's structures."]}}